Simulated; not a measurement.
{"series": "recombinative desorption, as the face changes (reaction: Cl* + H* → HCl(g); crystal: GaN; cover of the other sites: H)", "what_changes": "the face", "about": "These values are gathered from the members' own records, and the series may have further members that aren't given here. A pair of members is compared in the methods that have both. The methods disagree on it if two put it in opposite orders, each by more than any stated margin, and it's otherwise too close to tell if one is within that margin. Signs are counted likewise. A percentage is null where the mean size is within the margin. Agreement between methods doesn't show that they're right.", "quantities": [{"quantity": "the reaction energy, in eV", "methods_and_checks": ["Plane-wave PAW DFT on slabs in the DFT code, with no zero-point terms. A learned potential proposed the structures, r²SCAN+rVV10 converged them, and any other method is a single point on those. This sort of step missed our check against measurements. Against 6 measured barriers to the desorption of H₂ from Si, Ge and diamond, and of HCl and HBr from Ge, with zero-point terms added and the lowest of our mechanisms for each, r²SCAN+rVV10 was off by 0.33 eV on average (15% of their mean size), and too high in 4. On the same structures the error was 0.34 eV (15%) in HSE06-D3(BJ), 0.43 eV (19%) in rev-vdW-DF2, 0.49 eV (21%) in RPBE. Of 8 differences over 0.3 eV between those cases, r²SCAN+rVV10 had the right sign in 8, and was off by 0.63 eV (39%) on average. Most of the references rest on desorption peaks with an assumed prefactor, and are uncertain by about 15%. The largest misses, on diamond, are each for one mechanism. RPBE has no dispersion term, so can put a state that dispersion binds, as it does a large adsorbed molecule, far too high. The methods' agreement is therefore also counted without it."], "members": [{"member": "(0001), at two neighbouring top atoms (Ga–Cl and Ga–H), with one top atom in four uncovered", "r²SCAN+rVV10": 3.58, "HSE06-D3(BJ)": 3.72, "rev-vdW-DF2": 3.31, "RPBE": 2.83, "ωB97M-V": 3.85}, {"member": "(0001)-2×2 with N adatoms, at an adatom and the nearest rest atom (N–H and Ga–Cl)", "r²SCAN+rVV10": 4.6, "HSE06-D3(BJ)": 4.67, "rev-vdW-DF2": 4.23, "RPBE": 3.74, "ωB97M-V": 4.73}], "agreement": {"margin": 0.03, "all methods but RPBE": {"on_each_member's_sign": {"agree": 2, "disagree": 0}, "on_each_pair's_order": {"agree": 1, "disagree": 0}}, "all methods": {"on_each_member's_sign": {"agree": 2, "disagree": 0}, "on_each_pair's_order": {"agree": 1, "disagree": 0}}, "HSE06-D3(BJ) against r²SCAN+rVV10": {"on_each_member's_sign": {"agree": 2, "disagree": 0}, "on_each_pair's_order": {"agree": 1, "disagree": 0}, "mean_difference": 0.105, "mean_absolute_difference_as_percent_of_the_mean_size": 2.6, "mean_absolute_difference_in_changes_between_members_as_percent_of_their_mean_size": 6.9}, "rev-vdW-DF2 against r²SCAN+rVV10": {"on_each_member's_sign": {"agree": 2, "disagree": 0}, "on_each_pair's_order": {"agree": 1, "disagree": 0}, "mean_difference": -0.32, "mean_absolute_difference_as_percent_of_the_mean_size": 7.8, "mean_absolute_difference_in_changes_between_members_as_percent_of_their_mean_size": 9.8}, "ωB97M-V against r²SCAN+rVV10": {"on_each_member's_sign": {"agree": 2, "disagree": 0}, "on_each_pair's_order": {"agree": 1, "disagree": 0}, "mean_difference": 0.2, "mean_absolute_difference_as_percent_of_the_mean_size": 4.9, "mean_absolute_difference_in_changes_between_members_as_percent_of_their_mean_size": 13.7}, "RPBE against r²SCAN+rVV10": {"on_each_member's_sign": {"agree": 2, "disagree": 0}, "on_each_pair's_order": {"agree": 1, "disagree": 0}, "mean_difference": -0.805, "mean_absolute_difference_as_percent_of_the_mean_size": 19.7, "mean_absolute_difference_in_changes_between_members_as_percent_of_their_mean_size": 10.8}}}]}